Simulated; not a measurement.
{"formula": "La8NTe3S3", "space_group": "R-3m", "property": "magnetic ground state among collinear orders", "method": {"name": "r²SCAN+rVV10", "program": "dft", "known_error": "On metals with no moment on V to Ni or in an f shell in our tests, it told rightly whether a magnet has a net moment or is an antiferromagnet in 4 of 7, gave moments to 7 of 18 that have no magnetic order, and made weak magnets' moments several times too large. Its competing phases and elements may have used any of our builds. Put on one zero, their energies agreed within 0.13 meV per atom in nine of ten, but about one magnetic run in fifty ended in another state."}, "notes": ["The values with spin–orbit coupling rest on a further run, with no atom moved and the spins started along c. All the others leave it out."], "caution": "Some of these results are doubtful; see the notes after them.", "values": {"magnetic_order": "ferromagnetic", "kind_of_order_is_decided_in_this_method": false, "net_moment_μB_per_formula_unit": 0.85, "magnetisation_T": 0.022, "spin_polarisation_at_fermi_level_percent": -54, "with_spin_orbit": {"net_spin_moment_μB_per_formula_unit": 0.65}, "without_it_on_the_same_k_points": {"net_spin_moment_μB_per_formula_unit": 0.66}, "list_of_orders": [{"order": "parallel spins", "energy_meV_per_magnetic_atom": 0}, {"order": "no moments", "energy_meV_per_magnetic_atom": 13.3}]}, "structure": {"cell": {"a": 8.444, "c": 21.967}, "sites": [["La", "6c", 0, 0, 0.2633], ["La", "18h", 0.1509, 0.8491, 0.0652], ["N", "3a", 0, 0, 0], ["Te", "9d", 0.5, 0, 0.5], ["S", "9e", 0.5, 0, 0]], "relaxed_in": "r²SCAN+rVV10", "starting_structure": "a calculated one from the Alexandria database"}, "ground_state": {"method": "r²SCAN+rVV10", "program": "dft", "energy_above_hull_meV_per_atom": 78}, "notes_on_the_results": {"notes": ["By their coarse meshes of k-points, the list's energies can be several meV off.", "The polarisation is averaged over about 0.1 eV, and is negative since it favours the minority spin.", "The magnetic order is undecided, since a rougher run with opposed spins, which are slight within the atomic spheres, ended near or below parallel spins and wasn't followed up. The values are for the lowest of the other states. The pairs that N or Te or S bridges at over 140° are La–N–La at 5.26 Å (180°); La–S–La at 5.87 Å (180°); and La–Te–La at 6.45 Å (180°). The moment lies between the atoms. DFT often gives a metal weak moments that the real one lacks, so this one's may not be real.", "No state is clearly lower than this one, of those found from seven collinear starts. The list's distances and energies, per magnetic atom, are from rougher runs with fewer k-points, on the structure relaxed from parallel spins. With the full k-points, and relaxed only where that promised a gain, the best other state lies 14.0 meV per magnetic atom higher. Most of the moment lies outside the spheres of the atoms that count as magnetic, so these energies aren't couplings between those atoms' spins. One rougher run, whose opposed spins are slight within the atomic spheres, ended 0.6 meV per magnetic atom above parallel spins, and isn't counted among the other states. So parallel spins may lead by less or not at all. The atoms that count as magnetic here are 3/4 of the La."]}}